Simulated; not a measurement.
{"formula": "YCo2NiB", "space_group": "P4/mmm", "property": "magnetic ordering temperature, exchange couplings and magnons", "method": {"name": "r²SCAN linear response, with a classical Monte Carlo", "program": "The DFT code and UppASD 6.0.2"}, "notes": ["The spins are turned slightly, with all the electrons free to relax, and the energy is mapped on E = −Σ J e·e over pairs of unit vectors, so a positive J favours parallel spins.", "The model leaves out anisotropy, which can hold a collinear order against a small gain.", "The Curie–Weiss temperature is much rougher than an ordering temperature, and can have the wrong sign where couplings compete.", "A coupling's neighbours are the number of such pairs that an atom of its first site has, on average.", "The remaining notes are on the crystal's structure and ground state.", "r²SCAN puts the magnetic metals Cr, Fe and Co too low in energy beside many of their compounds, so one that has been made can seem unstable, most of all where that element is among its competing phases.", "r²SCAN can give a metal moments that are too large, or that the real one lacks, and can choose the wrong order."], "caution": "Some of these results are doubtful; see the notes after them.", "structure": {"cell": {"a": 3.982, "c": 3.974}, "sites": [["Y", "1a", 0, 0, 0], ["Co", "2e", 0, 0.5, 0.5], ["Ni", "1c", 0.5, 0.5, 0], ["B", "1d", 0.5, 0.5, 0.5]], "relaxed_in": "r²SCAN", "starting_structure": "a calculated one from the Alexandria database"}, "values": {"neel_temperature_K": null, "mean_field_temperature_K": null, "curie_weiss_temperature_K": -267, "model_keeps_the_order": false, "magnon_bandwidth_meV": null, "mean_spins_with_what_they_induce_μB": {"Co": 0.99}, "chief_couplings": [{"pair": "Co–Co", "distance_Å": 2.82, "neighbours": 2, "spins": "opposed", "J_meV": -16.1}, {"pair": "Co–Co", "distance_Å": 2.82, "neighbours": 2, "spins": "parallel", "J_meV": 1.0}, {"pair": "Co–Co", "distance_Å": 3.98, "neighbours": 2, "spins": "opposed", "J_meV": -29.3}, {"pair": "Co–Co", "distance_Å": 3.98, "neighbours": 2, "spins": "opposed", "J_meV": -10.7}, {"pair": "Co–Co", "distance_Å": 3.98, "neighbours": 2, "spins": "opposed", "J_meV": 7.2}, {"pair": "Co–Co", "distance_Å": 4.87, "neighbours": 8, "spins": "half opposed", "J_meV": -6.0}, {"pair": "Co–Co", "distance_Å": 5.63, "neighbours": 4, "spins": "parallel", "J_meV": 14.1}, {"pair": "Co–Co", "distance_Å": 5.63, "neighbours": 2, "spins": "parallel", "J_meV": 7.9}, {"pair": "Co–Co", "distance_Å": 5.63, "neighbours": 6, "spins": "parallel", "J_meV": -3.2}, {"pair": "Co–Co", "distance_Å": 6.3, "neighbours": 4, "spins": "opposed", "J_meV": 1.0}, {"pair": "Co–Co", "distance_Å": 6.3, "neighbours": 4, "spins": "parallel", "J_meV": 0.6}, {"pair": "Co–Co", "distance_Å": 8.9, "neighbours": 8, "spins": "opposed", "J_meV": 1.3}, {"pair": "Co–Co", "distance_Å": 8.9, "neighbours": 8, "spins": "opposed", "J_meV": 0.3}, {"pair": "Co–Co", "distance_Å": 8.9, "neighbours": 8, "spins": "opposed", "J_meV": -0.2}]}, "ground_state": {"method": "r²SCAN", "program": "dft", "energy_above_hull_meV_per_atom": 117, "magnetic_order": "antiferromagnetic"}, "notes_on_the_results": {"notes": ["In this calculation it is a metal.", "All of one atom's couplings add up to: Co +149 meV. In such a sum each counts as positive where it favours this order. The model fades them out between 12 and 24 Å, and each sum is of the faded ones, though the chief couplings are given whole. Pairs that the crystal's symmetry relates have different couplings in this order, which no Heisenberg model on a rigid lattice would give. One cause may be that the order strains the cell, so that the pairs' lengths differ from those listed by up to 0.11 Å. The couplings are therefore averaged for all but the magnons, and then add up to: Co +108 meV. In the model, parallel spins lie 88 meV per spin above this order, with the structure held.", "Cooled in UppASD, the model ends in a spiral or canted state, 0.08 meV per spin below this order. That gain is 0.2% of the cooled state's energy. In that state the Co–Co pairs at 4.87 Å that are opposed in this order have a mean cosine of +0.90, and the Co–Co pairs at 4.87 Å that are parallel in this order have a mean cosine of −0.90.", "In a classical Monte Carlo (UppASD) the cooled state orders at 234 K, against 416 K in mean field. Since that state isn't the collinear order that was calculated, neither of its temperatures is given as a value. Couplings from small turns may not hold so far from the calculated order, so they suggest only that turning some spins would lower it. Moments this small change their size as they turn, which the model leaves out, so the temperatures may be wrong by a factor of two or more.", "The response is on a k-mesh of 729 points, with a smearing of 0.1 eV.", "A metal's distant couplings converge slowly. In our test on 142 metals of up to 16 atoms, by the force theorem, a k-mesh 1.5 times as fine, with the couplings faded out by 36 Å, changed the mean-field temperature by a median 1%. It changed those stiffnesses and magnon speeds that we would give as values by a median 3%, and one in ten by over 14%, and it reversed the order's stability against small turns in 9 of the metals.", "The remaining notes are on the crystal's structure and ground state.", "In its magnetic order, a distortion strains the crystal by up to 1.6%, which is averaged out in the structure that is given."]}, "run_times": {"this_property": ["r²SCAN single point (10 atoms, 5×5×5 k-mesh, spin-polarised, light settings): 13 s on 4 vCPUs (Intel Xeon).", "r²SCAN single point with exchange couplings (10 atoms, 9×9×9 k-mesh, spin-polarised): 20 min on 8 vCPUs (Intel Xeon).", "UppASD, classical Heisenberg Monte Carlo temperature scan with the model's ground state and spin waves (4 spins and 3,656 couplings per cell, supercells of some thousands of spins): 37 min on 4 vCPUs (AMD EPYC).", "UppASD, classical Heisenberg Monte Carlo temperature scan with the model's ground state and spin waves, repeated with runs 16 times as long (4 spins and 3,656 couplings per cell, supercells of some thousands of spins): 91 min on 16 vCPUs (AMD EPYC).", "Together these used 29 vCPU-hours."]}}